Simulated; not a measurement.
{"formula": "MgNi11", "space_group": "C2/m", "property": "relaxed structure and formation energy", "method": {"name": "r²SCAN", "program": "dft", "known_error": "On magnetic metals in our tests, it missed measured formation enthalpies by 0.08 eV per atom and volumes by 2% on average. Its competing phases and elements may have used any of our builds. Put on one zero, their energies agreed within 0.13 meV per atom in nine of ten, but about one magnetic run in fifty ended in another state."}, "notes": ["A learned potential took the relaxation's first steps, and DFT finished it. No distortion of lower symmetry was looked for, except any that an order of spins or orbitals brings, so the crystal may be unstable against one.", "The hull is built from a list of measured and predicted phases of these elements, in the same method. Most of those were relaxed by a learned potential and then loosely by DFT, which in a few left the potential's cell as it was.", "In our tests the cohesive energies of 22 transition metals missed by 0.4 eV per atom on average, and a compound carries its elements' errors in proportion.", "The states at the Fermi level are averaged over about 0.1 eV.", "A label such as Ni1 counts that element's sites, in the structure's order.", "The formation energy is relative to hcp Mg and ferromagnetic fcc Ni.", "Our list of phases has no other structure of this formula, so none was compared.", "r²SCAN can give a metal moments that are too large, or that the real one lacks, and can choose the wrong order."], "structure": {"cell": {"a": 8.613, "b": 4.97, "c": 7.457, "beta": 125.21}, "sites": [["Mg", "2a", 0, 0, 0], ["Ni", "2b", 0, 0.5, 0], ["Ni", "4e", 0.25, 0.25, 0], ["Ni", "4i", 0.1687, 0, 0.6711], ["Ni", "4i", 0.3367, 0, 0.3333], ["Ni", "8j", 0.0853, 0.2534, 0.3403]], "relaxed_in": "r²SCAN", "before_relaxation": {"source": "a calculated one from the Open Quantum Materials Database", "space_group": "C2/m", "cell": {"a": 8.625, "b": 4.982, "c": 7.474, "beta": 125.17}, "sites": [["Mg", "2a", 0, 0, 0], ["Ni", "2b", 0, 0.5, 0], ["Ni", "4e", 0.25, 0.25, 0], ["Ni", "4i", 0.1686, 0, 0.6707], ["Ni", "4i", 0.3361, 0, 0.3338], ["Ni", "8j", 0.085, 0.2531, 0.3396]]}}, "values": {"formation_energy_eV_per_atom": 0.001, "energy_above_hull_meV_per_atom": 43, "cohesive_energy_eV_per_atom": 4.41, "band_gap_eV": 0.0, "states_at_fermi_level_per_eV_per_atom": 0.96, "unenhanced_sommerfeld_coefficient_mJ_per_K2_per_mol_of_atoms": 2.25, "density_g_per_cm3": 8.53, "volume_Å3_per_atom": 10.87, "magnetic_order": "ferromagnetic", "kind_of_order_is_decided_in_this_method": true, "net_moment_μB_per_formula_unit": 7.02, "dimensions_of_bonding": 3, "is_polar": false, "nearest_neighbours_Å": {"Ni–Ni": 2.44, "Mg–Ni": 2.49}, "neighbours": {"Mg": "12 Ni (6 at 2.49, 2 at 2.51 and 4 at 2.53 Å) [cuboctahedron]", "Ni1": "10 Ni (2 at 2.47, 4 at 2.49 and 4 at 2.52 Å) and 2 Mg at 2.49 Å [cuboctahedron]", "Ni2": "10 Ni at 2.46 to 2.52 Å and 2 Mg at 2.49 Å [cuboctahedron]", "Ni3": "12 Ni at 2.46 to 2.53 Å [cuboctahedron]", "Ni4": "11 Ni at 2.44 to 2.53 Å and 1 Mg at 2.51 Å [cuboctahedron]", "Ni5": "11 Ni at 2.44 to 2.53 Å and 1 Mg at 2.53 Å [cuboctahedron]"}, "lowest_mixture_of_other_formulas": [{"formula": "Ni", "share_of_atoms": 0.75}, {"formula": "MgNi2", "space_group": "P6_3/mmc", "share_of_atoms": 0.25, "formation_energy_eV_per_atom": -0.167, "structure_is_from": "the Materials Project"}], "energy_above_that_mixture_meV_per_atom": 43}, "notes_on_the_results": {"notes": ["The relaxed crystal is itself among the listed phases, one from OQMD."]}, "run_times": {"relaxation_and_ground_state": ["The learned potential PET-OMat, first guess at the structure, which DFT may not use (12 atoms): 7 s on 4 vCPUs (AMD EPYC).", "r²SCAN single point, 2 runs (12 atoms): 29 s (75 k-points, spin-polarised) and 31 s (384 k-points, light settings) on 4 vCPUs (Intel Xeon).", "r²SCAN single point, 38 runs (spin-polarised): from 11 s (12 atoms, 384 k-points, light settings) to 2.2 min (24 atoms, 192 k-points, light settings) on 16 vCPUs, summing to 21 min.", "r²SCAN relaxation, 3 runs (spin-polarised, 5 steps): from 22 s (12 atoms, 288 k-points) to 72 s (24 atoms, 144 k-points) on 16 vCPUs, summing to 2.5 min.", "r²SCAN single point with band energies, 2 runs (12 atoms, 675 k-points, spin-polarised): 61 s (bands at 223 k-points) and 66 s (bands at 224 k-points) on 16 vCPUs (Intel Xeon).", "Together these used 7.0 vCPU-hours."]}}